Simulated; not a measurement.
{"property": "XPS core-level shifts at a defect", "host": "wurtzite ZnO", "formula": "ZnO", "space_group": "P6_3mc", "defect": "Ag on a site of Zn next to Si on a site of Zn", "symbol": "Ag_Zn–Si_Zn(+1)", "charge": 1, "series": ["Core-level shifts of Ag in wurtzite ZnO", "Core-level shifts of Si in wurtzite ZnO", "Core-level shifts of the host's atoms around a guest on a site of Zn next to Si on a site of Zn in wurtzite ZnO"], "method": "Every value is calculated by DFT, and not measured, in the plane-wave PAW program VASP 6.6.1. The cell has 140 sites, on a lattice from r²SCAN in our DFT code, with one mean-value k-point, a cutoff of 410 eV, a finer grid for the density than usual and the PAW files Ag, O, Si_GW and Zn. The start is the lowest state of this charge in an earlier search of many sites, shapes and spins, in r²SCAN and HSE06. Its relaxation is in the meta-GGA r²SCAN, as a closed shell. That state's bonds, charges and core levels are used to choose at most three atoms, within 5.5 Å of the defect. On that structure, r²SCAN, the screened hybrid HSE06 and the GGA PBEsol give each one's binding energy as the difference of two total energies (ΔSCF), without and with a whole core hole. Its electron leaves the cell, the valence electrons relax, and the atoms and the other core electrons are held. The hole has no spin, and there is no spin–orbit coupling. Such an energy holds a constant of the PAW file, so only its shift is given, from a reference in the same supercell. Our own code aligns each cell with the perfect one by its far atoms' core levels, and takes out the potential of a charged defect's images, as Kumagai and Oba's point charges (Phys. Rev. B 89, 195205) in the crystal's calculated static permittivity. Bader charges are from critic2, with the smooth valence density summed in the whole density's basins, so they can differ from all-electron ones. The warm-ups start from neutral atoms' density, which in a charged cell draws a harmless warning from VASP's mixer (BRMIX).", "definitions": "A positive shift is to a higher binding energy. It's that between two peaks of one sample, with one Fermi level, in the limit of few defects. A defect that moves the Fermi level also moves all the peaks together, which isn't counted. A charged defect's own potential is counted, with no screening by free carriers or by a nearby defect of the other sign. The initial-state part is from the Kohn–Sham core level in the ground state, and the screening part is the rest, which is negative where the electrons screen the hole better than at the reference. The final state is the one that an SCF with a closed shell reached, and there are no satellites, widths or intensities. Few atoms lie beside a dilute defect, so a shift doesn't show that its peak could be seen. A small v is a vacancy.", "lab_check": "This method missed its lab check, whose mark was a mean miss of 25%. On 36 shifts of a host's atom with one or two known bonds changed, r²SCAN's mean miss was 0.63 eV, or 56% of the measured shifts' mean size (59% in HSE06 and 52% in PBEsol). Of the 34 that were measured at 0.3 eV or more, it gave 33 the right sign and 1 almost no shift, but it gave the smaller shift of Si–H in silicon the wrong sign. All are lines of O, C, Si, Ge or As, so no metal's line was checked, and none was measured at a lone defect in a bulk crystal. They are of the same bond at a surface, at an interface or in a film, where its strain, screening and charge differ. Our shift was too large in 13 of the 14 where our defect was charged (mostly O–H), and too small in 15 of the 22 where it was neutral. On 6 shifts between two forms of a guest, mostly in heavily doped or implanted samples, r²SCAN's mean miss was 2.55 eV (89%), with every sign right. Most of that miss is from two shifts in SiO₂ between forms of opposite charge, which it made about 2.5 times too large.", "known_error": "In our tests in r²SCAN, a cell about twice as large moved 35 shifts at 16 charged defects by a mean 0.02 eV (1.5% of their mean size) and at most 0.08, and 12 shifts at 6 neutral ones by a mean 0.04 eV (6%) and at most 0.15, at a deep defect in silicon. A cutoff of 600 eV with harder PAW files for the light elements moved 20 shifts by a mean 0.01 eV (0.7%). Like atoms' core levels in the perfect cells differ by up to 0.04 eV, and mostly by under 0.01, so a shift of under 0.1 eV means little. Searching 61 defects again, with three times the random moves, found a lower state at 7 of their 183 stable charges (4%).", "notes": ["In our tests on a few gas molecules, the frozen core of this PAW file for Si made Si 2p shifts about 10% larger than all-electron ΔSCF's in PySCF with bonds to F or Cl, and about 20% with bonds to O."], "lines": [{"line": "Ag 3d", "atom": "Ag1", "which": "the defect's own Ag", "neighbours_in_r²SCAN": "4 O at 2.21 to 2.44 Å", "Bader_charge_in_r²SCAN_e": 0.56, "against": "the line of Ag_Zn(-1) in the same crystal", "shift_eV": {"r²SCAN": 1.0, "HSE06": 1.02, "PBEsol": 0.96}, "agreement_between_methods": "The three methods agree on the sign. They span 0.06 eV, or 6% of their mean size.", "parts_in_r²SCAN_eV": {"initial_state": 1.01, "screening": -0.01}, "alignment_and_images_included_in_r²SCAN_eV": 0.77, "reference_sites_in_r²SCAN": [{"neighbours": "4 O at 2.28 to 2.30 Å", "Bader_charge_e": 0.54}]}, {"line": "Si 2p", "atom": "Si2", "which": "the defect's own Si", "neighbours_in_r²SCAN": "4 O at 1.63 to 1.67 Å", "Bader_charge_in_r²SCAN_e": 3.19, "against": "the line of Si_Zn(+2) in the same crystal", "shift_eV": {"r²SCAN": -0.49, "HSE06": -0.5, "PBEsol": -0.48}, "agreement_between_methods": "The three methods agree on the sign. They span 0.02 eV, or 4% of their mean size.", "parts_in_r²SCAN_eV": {"initial_state": -0.49, "screening": 0.0}, "alignment_and_images_included_in_r²SCAN_eV": -0.3, "reference_sites_in_r²SCAN": [{"neighbours": "4 O at 1.66 to 1.67 Å", "Bader_charge_e": 3.19}]}, {"line": "O 1s", "atom": "O4", "which": "the O whose bonds the defect changes most, or one of several such, which is on or near a site of its own, 1.7 Å from the nearest part of the defect", "neighbours_in_r²SCAN": "1 Si at 1.66 Å and 3 Zn at 2.13 to 2.17 Å", "Bader_charge_in_r²SCAN_e": -1.49, "against": "the line of O in the perfect crystal", "shift_eV": {"r²SCAN": 1.71, "HSE06": 1.81, "PBEsol": 1.56}, "agreement_between_methods": "The three methods agree on the sign. They span 0.25 eV, or 15% of their mean size.", "parts_in_r²SCAN_eV": {"initial_state": 1.35, "screening": 0.36}, "alignment_and_images_included_in_r²SCAN_eV": 0.47, "reference_sites_in_r²SCAN": [{"neighbours": "4 Zn at 1.97 to 1.98 Å", "Bader_charge_e": -1.27}]}], "structure_in_r²SCAN": {"shape": "One Ag lies on a 4-fold site of Zn, with 4 O at 2.21 to 2.44 Å. One Si lies on a 4-fold site of Zn, with 4 O at 1.63 to 1.67 Å. Those two atoms are 3.42 Å apart.", "largest_force_eV_per_Å": 0.03, "triplet_above_the_closed_shell_at_this_structure_and_k_point_eV": 1.81, "nearest_and_most_shifted_atoms": {"columns": "atom, x, y and z (Å from the defect's middle), Bader charge (e), and initial-state shift (eV; Ag 3d, O 1s, Si 2p and Zn 2p) from its own site in the perfect crystal, or for one of the defect's own atoms from its reference", "rows": ["Ag1 -1.711 -0.033 0.030 +0.56 +1.01", "Si2 1.712 0.034 -0.030 +3.19 -0.49", "O3 0.484 -0.852 -0.637 -1.49 +0.91", "O4 1.672 1.610 -0.560 -1.49 +1.35", "O5 3.114 -0.712 -0.538 -1.49 +1.34", "O6 1.669 0.042 1.638 -1.49 +1.39", "O7 -3.494 -1.053 -0.784 -1.22 -0.24", "O8 -1.575 0.069 2.290 -1.24 -0.10", "O9 -1.587 2.121 -0.732 -1.24 -0.20", "Zn10 -3.237 -0.890 2.626 +1.28 +0.15", "Zn11 -3.249 -2.789 0.000 +1.27 +0.09", "Zn12 -4.870 0.051 -0.010 +1.28 +0.05", "Zn13 3.304 -0.896 2.572 +1.28 +0.79", "Zn14 3.256 -0.863 -2.676 +1.28 +0.75", "Zn15 3.245 -2.779 -0.018 +1.28 +0.79", "Zn16 4.937 0.106 0.003 +1.28 +0.68", "Zn17 1.651 1.945 2.585 +1.28 +0.78", "Zn18 3.308 2.857 -0.019 +1.28 +0.78"]}, "references": {"Ag_Zn(-1)": "One Ag lies on a 4-fold site of Zn, with 4 O at 2.28 to 2.30 Å.", "Si_Zn(+2)": "One Si lies on a 4-fold site of Zn, with 4 O at 1.66 to 1.67 Å."}, "primitive_cell_Å": ["3.2354 0.0000 0.0000", "-1.6177 2.8020 0.0000", "0.0000 0.0000 5.2115"], "supercell_matrix": [[2, 4, -1], [1, -3, -1], [-4, -3, -1]], "nearest_image_Å": 12.4}, "run_times": ["r²SCAN relaxation in VASP, with core levels and a triplet's single point, 3 runs (140 atoms): 780 to 954 s each on 16 vCPUs (AMD EPYC, Intel Xeon).", "r²SCAN relaxation of the perfect cell in VASP, with core levels (140 atoms): 606 s on 16 vCPUs (AMD EPYC).", "r²SCAN single point in VASP, and its Bader charges in critic2, 4 runs (140 atoms): 339 to 525 s each on 16 vCPUs (AMD EPYC).", "r²SCAN single points without a core hole and with each, in VASP, from a semilocal warm-up, 4 runs (140 atoms): 548 to 1,962 s each on 16 vCPUs (AMD EPYC, Intel Xeon).", "HSE06 single point without a core hole, in VASP, from a semilocal warm-up, 4 runs (140 atoms): 999 to 2,108 s each on 16 vCPUs (AMD EPYC, Intel Xeon).", "HSE06 single point with a core hole, in VASP, from a semilocal warm-up, 6 runs (140 atoms): 1,361 to 2,024 s each on 16 vCPUs (AMD EPYC, Intel Xeon).", "PBEsol single points without a core hole and with each, in VASP, from a semilocal warm-up, 4 runs (140 atoms): 374 to 644 s each on 16 vCPUs (AMD EPYC).", "PBEsol single point without a core hole, in VASP, from a semilocal warm-up (140 atoms): 241 s on 16 vCPUs (AMD EPYC)."]}